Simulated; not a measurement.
{"material": "amorphous Er₀.₅Mg₀.₅O₀.₉₁N₀.₂₃ on monolayer WSe₂", "family": "amorphous insulators on monolayer channels", "design": {"channel": "WSe2", "host": "Er", "guest": "Mg", "share": 0.5, "nitrogen": 0.2}, "what": "one periodic stack of amorphous Er₀.₅Mg₀.₅O₀.₉₁N₀.₂₃ and monolayer WSe₂, with two interfaces", "formula": "Er31Mg31W12H8N15O59Se24", "method": "A stack is periodic, with one perfect trigonal prismatic sheet of 12 formula units between the two faces of a film of the insulator. The film was melted and quenched alone by the learned potential PET-MAD, with every mass set to 25 u, and four hydrogens on each face, which extra anions balance (two H₂O in an oxide). Restraints kept it within 21 Å, the anions apart, and each hydrogen on an anion near its face. That potential, with D3's dispersion, laid the sheet on the film and set the stack's height. Then r²SCAN+rVV10 relaxed its atoms for up to about eight steps at Γ, and r²SCAN at one other k-point lined up the sheet and the film's middle by the potentials at their atoms. The insulator's edges are medians over 6 cells of the glass alone, which PET-MAD quenched and r²SCAN relaxed. They are from PBE0 with 1/ε∞ of exact exchange, in one snapshot of PET-MAD's zero-point and 300 K vibrations. The sheet is cut from the 2H crystal, as r²SCAN+rVV10 relaxes that. Its edges are the free sheet's in HSE06, each moved as spin–orbit coupling moves r²SCAN's. The code is our DFT code, but for the crystal, the spin–orbit shifts and the glass's ε∞, which are VASP's.", "check_against_measurements": {"summary": "This method failed its check, against 20 barriers for holes by photoemission on MoS₂ and WS₂ of one or more layers. A change of insulator was 1.31 eV off (root mean square), where 0.5 was allowed and predicting no change gives 1.28. The values were 1.0 eV off, and the worst, one each of TiO₂ and ZnO, 2.5 eV. Three changes of channel on silica were 0.95 eV off, against 0.57. Six conduction edges by internal photoemission were from 0.4 eV too low to 1.4 eV too high. These figures are from before hydrogen was tethered to the anions in the melt. The channel's gap, which the barrier for electrons subtracts, is unchecked, as are the density, the permittivity and the bonds.", "properties": {}}, "known_limit": "Where our DFT code holds a lanthanide's 4f shell in the core, it uses pslibrary's PAW files with an added f projector. That projector was set by agreement with VASP, so a repeat in VASP isn't wholly independent.", "caveats": ["The barriers rest on the dipoles of the film's faces, which the potential and the assumed amount of hydrogen set, and the standard errors leave that out. The potential feels no long-range field, and nothing keeps a film unpolarised. So a stack's barriers are for the film's middle, between faces whose own can differ by 2 eV. An insulator that is grown on a sheet may meet it quite differently, and its screening of the sheet's gap isn't included.", "A stack has a gap if r²SCAN gives it over 0.3 eV at its one k-point. The others are averaged in, and the mean is unsound if they are the majority.", "The learned potential treated Er as Y. DFT has Er with its 4f shell in the core, so the edges leave out any 4f levels.", "By our own rule, a cell is partly crystallised if its cations' strongest Bragg peak is over half a perfect crystal's. Glassy ones have 0.15 to 0.4 of it, and some lie between.", "The hybrid's gaps of these glasses can miss those of real films by about 2 eV either way. Silica's is 9.9 eV against a measured 8.9 (Afanas'ev and Stesmans, 2000).", "The quick quench leaves defects in some films, such as molecules of water, or silicon with under four anions."], "this_stack": {"electron_barrier_ev": 1.707, "hole_barrier_ev": 0.401, "r2scan_gap_at_one_k_point_ev": 0.978}, "mean_of_all_stacks": {"electron_barrier_ev": 2.204, "hole_barrier_ev": -0.1, "percent_with_a_gap": 87.5}, "partly_crystallised": false, "strongest_bragg_peak_of_the_cations": 0.272, "closest_pair_across_without_hydrogen": {"atoms": "Se–O", "angstrom": 3.01}, "hydrogens_on_no_anion": 0, "oxygens_with_two_or_more_hydrogens": 0, "quench_ps": 14.7, "structure_from_learned_potential": {"lattice_angstrom": [[11.424, 0.0, 0.0], [-5.712, 9.894, 0.0], [0.0, 0.0, 26.417]], "sites_fractional": [["W", 0.1835, 0.6612, 0.0675], ["Se", 0.8499, 0.3265, 0.005], ["Se", 0.8492, 0.3256, 0.1314], ["W", 0.3488, 0.9911, 0.0669], ["Se", 0.0144, 0.6584, 0.0057], ["Se", 0.0166, 0.6597, 0.131], ["W", 0.1829, 0.1587, 0.068], ["Se", 0.8491, 0.8257, 0.0051], ["Se", 0.8491, 0.825, 0.1318], ["W", 0.3518, 0.493, 0.0675], ["Se", 0.016, 0.1588, 0.0052], ["Se", 0.0162, 0.1591, 0.1309], ["W", 0.5163, 0.825, 0.0681], ["Se", 0.1838, 0.4927, 0.0059], ["Se", 0.1849, 0.4951, 0.129], ["W", 0.5165, 0.326, 0.0676], ["Se", 0.182, 0.9921, 0.0045], ["Se", 0.1843, 0.9926, 0.1306], ["W", 0.6829, 0.6595, 0.0683], ["Se", 0.3495, 0.325, 0.0046], ["Se", 0.3497, 0.3262, 0.1303], ["W", 0.8502, 0.9916, 0.0685], ["Se", 0.5176, 0.6599, 0.0046], ["Se", 0.5156, 0.6588, 0.1309], ["W", 0.6845, 0.1596, 0.0676], ["Se", 0.3507, 0.8254, 0.0046], ["Se", 0.3495, 0.8263, 0.1307], ["W", 0.8484, 0.4919, 0.0685], ["Se", 0.5171, 0.159, 0.0044], ["Se", 0.5164, 0.1567, 0.1289], ["W", 0.0158, 0.8266, 0.0681], ["Se", 0.6835, 0.4928, 0.005], ["Se", 0.6814, 0.4919, 0.1311], ["W", 0.0151, 0.3251, 0.0681], ["Se", 0.6849, 0.9928, 0.006], ["Se", 0.683, 0.9924, 0.131], ["O", 0.1868, 0.8021, 0.9036], ["O", 0.5215, 0.7873, 0.7851], ["O", 0.7158, 0.3615, 0.5239], ["O", 0.0382, 0.1928, 0.7904], ["N", 0.2989, 0.3002, 0.3165], ["Mg", 0.1939, 0.8839, 0.8389], ["O", 0.3207, 0.433, 0.7814], ["O", 0.0037, 0.0369, 0.4052], ["Er", 0.3211, 0.7717, 0.7644], ["O", 0.2448, 0.3947, 0.6469], ["Er", 0.5065, 0.6021, 0.7572], ["Mg", 0.5674, 0.2531, 0.3684], ["Er", 0.8216, 0.5072, 0.3538], ["Er", 0.3727, 0.3367, 0.4009], ["N", 0.181, 0.3744, 0.4082], ["O", 0.8325, 0.9283, 0.8593], ["Mg", 0.2945, 0.5582, 0.4416], ["Mg", 0.1855, 0.5346, 0.68], ["O", 0.1544, 0.9073, 0.3434], ["Er", 0.2453, 0.6007, 0.5602], ["Mg", 0.6495, 0.6265, 0.3985], ["O", 0.1586, 0.8663, 0.4685], ["Er", 0.8832, 0.2335, 0.7523], ["N", 0.2631, 0.8102, 0.5886], ["O", 0.1574, 0.6856, 0.7014], ["Er", 0.7827, 0.9651, 0.4219], ["Mg", 0.3508, 0.7959, 0.8805], ["Mg", 0.0189, 0.5602, 0.7561], ["Er", 0.5068, 0.4168, 0.2804], ["Mg", 0.2481, 0.2373, 0.615], ["O", 0.0836, 0.3591, 0.2357], ["Mg", 0.4254, 0.8278, 0.4224], ["Er", 0.1835, 0.714, 0.3352], ["O", 0.2173, 0.1312, 0.6794], ["O", 0.5454, 0.8882, 0.8947], ["Er", 0.4373, 0.3947, 0.5255], ["O", 0.234, 0.6793, 0.4087], ["O", 0.4887, 0.2711, 0.2222], ["Mg", 0.0008, 0.0193, 0.6527], ["O", 0.5252, 0.0648, 0.6093], ["O", 0.4782, 0.0967, 0.5036], ["Er", 0.4858, 0.733, 0.3268], ["Er", 0.1513, 0.4437, 0.8235], ["O", 0.8585, 0.6095, 0.8555], ["O", 0.3856, 0.7359, 0.4923], ["O", 0.6014, 0.3159, 0.7844], ["Mg", 0.1221, 0.7845, 0.537], ["Mg", 0.3912, 0.116, 0.6526], ["N", 0.3699, 0.9825, 0.7119], ["O", 0.3163, 0.6031, 0.8783], ["Er", 0.1044, 0.0928, 0.33], ["Er", 0.7885, 0.811, 0.2889], ["O", 0.8489, 0.5793, 0.7485], ["N", 0.8225, 0.7097, 0.3493], ["Er", 0.9793, 0.8284, 0.4106], ["O", 0.8399, 0.2389, 0.5935], ["O", 0.3911, 0.147, 0.3998], ["O", 0.0889, 0.4223, 0.7358], ["O", 0.7032, 0.0534, 0.7841], ["O", 0.0775, 0.9157, 0.7938], ["Mg", 0.8502, 0.1159, 0.5455], ["O", 0.5829, 0.4321, 0.358], ["O", 0.8274, 0.8607, 0.6275], ["Mg", 0.5534, 0.2157, 0.5641], ["O", 0.0679, 0.5806, 0.5186], ["Er", 0.1879, 0.4139, 0.3109], ["O", 0.4214, 0.8846, 0.3481], ["Mg", 0.6197, 0.2217, 0.2496], ["O", 0.9895, 0.2192, 0.324], ["Mg", 0.885, 0.7359, 0.8009], ["N", 0.7475, 0.2894, 0.3912], ["Er", 0.412, 0.8525, 0.6559], ["N", 0.1549, 0.6516, 0.8152], ["O", 0.9146, 0.6097, 0.4296], ["Mg", 0.3126, 0.0631, 0.4657], ["O", 0.791, 0.4994, 0.6364], ["N", 0.7812, 0.7836, 0.4588], ["O", 0.6315, 0.9355, 0.6687], ["Mg", 0.6224, 0.0464, 0.3239], ["N", 0.5857, 0.5486, 0.6851], ["O", 0.2869, 0.6295, 0.2956], ["O", 0.9078, 0.3949, 0.803], ["Er", 0.5367, 0.1023, 0.7727], ["N", 0.7927, 0.8209, 0.7568], ["Mg", 0.657, 0.9089, 0.8369], ["Mg", 0.6208, 0.4904, 0.6142], ["O", 0.7274, 0.4225, 0.2707], ["O", 0.032, 0.408, 0.8964], ["Er", 0.7668, 0.5746, 0.4958], ["O", 0.9312, 0.7145, 0.5488], ["Er", 0.1161, 0.245, 0.4829], ["Er", 0.8833, 0.8781, 0.5494], ["Mg", 0.1215, 0.769, 0.6454], ["Er", 0.9096, 0.1568, 0.2471], ["N", 0.693, 0.9218, 0.5412], ["Er", 0.5765, 0.7165, 0.5002], ["Mg", 0.0942, 0.6605, 0.4531], ["O", 0.9729, 0.1653, 0.6836], ["O", 0.7079, 0.2282, 0.7047], ["O", 0.3815, 0.6564, 0.7009], ["Mg", 0.1767, 0.9639, 0.7253], ["Mg", 0.6497, 0.8319, 0.6125], ["Mg", 0.4317, 0.5611, 0.6479], ["Er", 0.8195, 0.7238, 0.6892], ["O", 0.8857, 0.1847, 0.4679], ["Er", 0.4762, 0.9233, 0.5396], ["N", 0.0409, 0.1285, 0.5686], ["O", 0.081, 0.482, 0.6159], ["Mg", 0.6794, 0.9056, 0.7365], ["O", 0.289, 0.2208, 0.4764], ["N", 0.6188, 0.5934, 0.5525], ["O", 0.282, 0.4546, 0.5124], ["O", 0.6003, 0.9795, 0.4416], ["O", 0.0385, 0.8635, 0.673], ["O", 0.6977, 0.9152, 0.3379], ["Er", 0.1826, 0.2812, 0.7268], ["Er", 0.6868, 0.1943, 0.4648], ["Mg", 0.353, 0.0182, 0.3449], ["Er", 0.0276, 0.6038, 0.8866], ["Er", 0.9602, 0.32, 0.3888], ["Mg", 0.9526, 0.9963, 0.7995], ["Er", 0.6812, 0.4061, 0.7099], ["O", 0.5173, 0.1407, 0.3101], ["Mg", 0.7724, 0.4455, 0.816], ["O", 0.4517, 0.7106, 0.5992], ["Mg", 0.0266, 0.2833, 0.6229], ["O", 0.4883, 0.6683, 0.4046], ["O", 0.9636, 0.0032, 0.2666], ["O", 0.0141, 0.5051, 0.3417], ["Er", 0.8978, 0.4541, 0.5793], ["Mg", 0.7006, 0.1239, 0.6453], ["O", 0.5516, 0.4866, 0.4543], ["O", 0.3805, 0.9375, 0.8215], ["O", 0.7143, 0.1221, 0.258], ["N", 0.571, 0.6428, 0.2686], ["N", 0.4448, 0.2863, 0.5992], ["H", 0.1192, 0.4178, 0.2067], ["H", 0.7814, 0.475, 0.2424], ["H", 0.5324, 0.6497, 0.2343], ["H", 0.4007, 0.2012, 0.212], ["H", 0.0809, 0.404, 0.9254], ["H", 0.8602, 0.9541, 0.8937], ["H", 0.5865, 0.9201, 0.9272], ["H", 0.3816, 0.5896, 0.8964]]}, "structure_after_r2scan": {"lattice_angstrom": [[11.424, 0.0, 0.0], [-5.712, 9.894, 0.0], [0.0, 0.0, 26.417]], "sites_fractional": [["W", 0.2047, 0.6341, 0.0662], ["Se", 0.8703, 0.299, 0.0034], ["Se", 0.8705, 0.2992, 0.1304], ["W", 0.3702, 0.9658, 0.0662], ["Se", 0.0364, 0.6325, 0.0035], ["Se", 0.0378, 0.6335, 0.1296], ["W", 0.204, 0.133, 0.0664], ["Se", 0.8715, 0.8004, 0.003], ["Se", 0.8713, 0.7993, 0.1301], ["W", 0.3725, 0.4671, 0.066], ["Se", 0.0372, 0.1332, 0.0034], ["Se", 0.0377, 0.1336, 0.1302], ["W", 0.5373, 0.7996, 0.0665], ["Se", 0.2049, 0.4662, 0.0039], ["Se", 0.2061, 0.468, 0.1288], ["W", 0.5373, 0.2995, 0.0664], ["Se", 0.2042, 0.9666, 0.0026], ["Se", 0.2046, 0.9668, 0.1298], ["W", 0.7051, 0.6335, 0.0664], ["Se", 0.3709, 0.2992, 0.0028], ["Se", 0.3706, 0.3006, 0.1289], ["W", 0.8717, 0.9663, 0.067], ["Se", 0.5389, 0.6344, 0.0027], ["Se", 0.5381, 0.6331, 0.1295], ["W", 0.7048, 0.1329, 0.0669], ["Se", 0.3707, 0.7996, 0.003], ["Se", 0.3707, 0.7999, 0.1298], ["W", 0.8702, 0.4654, 0.0668], ["Se", 0.5381, 0.1327, 0.0032], ["Se", 0.5373, 0.1324, 0.1294], ["W", 0.0381, 0.8008, 0.0663], ["Se", 0.7045, 0.4662, 0.0032], ["Se", 0.7033, 0.4659, 0.1299], ["W", 0.0368, 0.2995, 0.0667], ["Se", 0.7056, 0.9666, 0.004], ["Se", 0.7045, 0.9658, 0.1303], ["O", 0.191, 0.8099, 0.9024], ["O", 0.52, 0.7938, 0.7858], ["O", 0.7094, 0.3675, 0.5231], ["O", 0.0356, 0.2088, 0.7891], ["N", 0.2908, 0.296, 0.3184], ["Mg", 0.2036, 0.9037, 0.8385], ["O", 0.3129, 0.4417, 0.7778], ["O", 0.995, 0.033, 0.4034], ["Er", 0.3276, 0.7869, 0.7632], ["O", 0.2393, 0.4047, 0.646], ["Er", 0.4959, 0.6087, 0.7545], ["Mg", 0.5601, 0.2564, 0.3756], ["Er", 0.8134, 0.5114, 0.359], ["Er", 0.3626, 0.3364, 0.4026], ["N", 0.1745, 0.3793, 0.4089], ["O", 0.8328, 0.9502, 0.858], ["Mg", 0.2882, 0.5654, 0.4415], ["Mg", 0.1851, 0.5451, 0.6787], ["O", 0.146, 0.9076, 0.3441], ["Er", 0.2358, 0.6096, 0.5601], ["Mg", 0.6378, 0.6287, 0.4], ["O", 0.1464, 0.8712, 0.469], ["Er", 0.88, 0.2456, 0.7514], ["N", 0.2527, 0.8176, 0.5887], ["O", 0.168, 0.7033, 0.7], ["Er", 0.7819, 0.9689, 0.4185], ["Mg", 0.3469, 0.7896, 0.8754], ["Mg", 0.0243, 0.5744, 0.7545], ["Er", 0.5001, 0.4123, 0.2851], ["Mg", 0.2363, 0.2433, 0.6127], ["O", 0.0701, 0.3462, 0.2402], ["Mg", 0.422, 0.837, 0.4219], ["Er", 0.1765, 0.7112, 0.3366], ["O", 0.2053, 0.1396, 0.6782], ["O", 0.5389, 0.8852, 0.8962], ["Er", 0.4274, 0.4079, 0.5255], ["O", 0.2263, 0.6859, 0.4104], ["O", 0.4944, 0.271, 0.2253], ["Mg", 0.9912, 0.0269, 0.653], ["O", 0.5152, 0.074, 0.6086], ["O", 0.4739, 0.093, 0.5012], ["Er", 0.4751, 0.7296, 0.3273], ["Er", 0.1465, 0.4484, 0.8202], ["O", 0.8642, 0.6243, 0.8517], ["O", 0.384, 0.7489, 0.4924], ["O", 0.6041, 0.3279, 0.783], ["Mg", 0.1091, 0.7887, 0.5371], ["Mg", 0.3855, 0.1272, 0.6502], ["N", 0.3699, 0.9997, 0.7106], ["O", 0.3164, 0.5982, 0.8766], ["Er", 0.0998, 0.0842, 0.3317], ["Er", 0.7774, 0.8068, 0.2926], ["O", 0.8524, 0.5915, 0.7448], ["N", 0.813, 0.7115, 0.3528], ["Er", 0.9675, 0.8288, 0.4131], ["O", 0.8327, 0.247, 0.5925], ["O", 0.3751, 0.1481, 0.4014], ["O", 0.0834, 0.432, 0.7336], ["O", 0.7001, 0.0657, 0.7828], ["O", 0.081, 0.9293, 0.7937], ["Mg", 0.8438, 0.1208, 0.5459], ["O", 0.5713, 0.4329, 0.3613], ["O", 0.817, 0.868, 0.6266], ["Mg", 0.5433, 0.2221, 0.5605], ["O", 0.061, 0.5879, 0.5194], ["Er", 0.1785, 0.4052, 0.3159], ["O", 0.4058, 0.8772, 0.346], ["Mg", 0.6215, 0.2243, 0.2588], ["O", 0.9777, 0.2182, 0.3305], ["Mg", 0.8908, 0.75, 0.7967], ["N", 0.7456, 0.3061, 0.3981], ["Er", 0.3994, 0.8614, 0.6564], ["N", 0.1643, 0.6639, 0.8134], ["O", 0.9023, 0.6154, 0.4333], ["Mg", 0.3023, 0.0671, 0.4675], ["O", 0.7814, 0.4986, 0.6339], ["N", 0.7733, 0.791, 0.4609], ["O", 0.6196, 0.9453, 0.669], ["Mg", 0.6108, 0.0396, 0.3348], ["N", 0.5821, 0.5556, 0.6851], ["O", 0.2744, 0.6181, 0.3001], ["O", 0.9133, 0.4085, 0.8036], ["Er", 0.5383, 0.117, 0.769], ["N", 0.8001, 0.8397, 0.7536], ["Mg", 0.6538, 0.9225, 0.8367], ["Mg", 0.6117, 0.4934, 0.6135], ["O", 0.724, 0.4254, 0.2777], ["O", 0.0451, 0.4326, 0.8968], ["Er", 0.7531, 0.5775, 0.4968], ["O", 0.9177, 0.7195, 0.549], ["Er", 0.1112, 0.2548, 0.4848], ["Er", 0.8694, 0.8788, 0.5488], ["Mg", 0.1072, 0.7673, 0.6446], ["Er", 0.8985, 0.151, 0.2576], ["N", 0.6779, 0.9319, 0.5398], ["Er", 0.571, 0.7291, 0.5008], ["Mg", 0.0841, 0.6657, 0.4535], ["O", 0.9657, 0.177, 0.6838], ["O", 0.7074, 0.2417, 0.7048], ["O", 0.3823, 0.6659, 0.7009], ["Mg", 0.1735, 0.974, 0.7233], ["Mg", 0.6403, 0.8451, 0.6123], ["Mg", 0.4292, 0.5714, 0.6457], ["Er", 0.8121, 0.7343, 0.6877], ["O", 0.8821, 0.1867, 0.4671], ["Er", 0.4599, 0.9253, 0.5439], ["N", 0.0318, 0.1367, 0.5683], ["O", 0.074, 0.4939, 0.6154], ["Mg", 0.6772, 0.9162, 0.7357], ["O", 0.281, 0.2292, 0.4782], ["N", 0.608, 0.6034, 0.5534], ["O", 0.2684, 0.4607, 0.5143], ["O", 0.6064, 0.0015, 0.4221], ["O", 0.0304, 0.8673, 0.6724], ["O", 0.6899, 0.9054, 0.338], ["Er", 0.1741, 0.2912, 0.7239], ["Er", 0.6861, 0.1924, 0.4661], ["Mg", 0.3446, 0.0183, 0.3471], ["Er", 0.0324, 0.6169, 0.8809], ["Er", 0.954, 0.3284, 0.392], ["Mg", 0.9528, 0.0107, 0.7982], ["Er", 0.6834, 0.421, 0.709], ["O", 0.5154, 0.1444, 0.3177], ["Mg", 0.775, 0.457, 0.8142], ["O", 0.4403, 0.723, 0.5994], ["Mg", 0.0177, 0.2931, 0.6225], ["O", 0.4805, 0.6752, 0.4051], ["O", 0.9532, 0.9989, 0.2717], ["O", 0.003, 0.51, 0.3465], ["Er", 0.8887, 0.4579, 0.5774], ["Mg", 0.6907, 0.1347, 0.6449], ["O", 0.5417, 0.489, 0.4558], ["O", 0.3875, 0.9509, 0.8192], ["O", 0.7044, 0.1146, 0.2655], ["N", 0.563, 0.635, 0.2727], ["N", 0.4338, 0.293, 0.5958], ["H", 0.1081, 0.4124, 0.2137], ["H", 0.7766, 0.4799, 0.2495], ["H", 0.5174, 0.637, 0.2394], ["H", 0.4048, 0.1978, 0.2184], ["H", 0.1202, 0.4543, 0.9191], ["H", 0.8621, 0.9796, 0.892], ["H", 0.5707, 0.954, 0.9216], ["H", 0.3901, 0.5897, 0.8898]]}, "definitions": "The barrier for holes is the channel's valence edge less the insulator's, and that for electrons is the insulator's conduction edge less the channel's. By our own rule, the glass's valence edge passes over one filled level for every 20 anions, which in oxides usually puts it 0.2 to 0.7 eV under the highest, and with nitrogen can put it further. Its conduction edge passes over up to as many empty levels that are spread over fewer than ten atoms.", "run_times": ["r²SCAN and HSE06 on the channel in our DFT code, 2 runs (3 to 12 atoms): 24 to 45 s each on 16 vCPUs (AMD EPYC, Intel Xeon).", "melt, quench and vibrations of the glass with PET-MAD, 6 runs (111 atoms): 1,550 to 1,617 s each on 4 vCPUs (AMD EPYC).", "r²SCAN relaxation of the glass in our DFT code, 6 runs (111 atoms): 179 to 303 s each on 16 vCPUs (AMD EPYC, Intel Xeon).", "levels of the glass in our DFT code, once with HSE06 and twice with dielectric-dependent PBE0, 6 runs (111 atoms): 250 to 359 s each on 16 vCPUs (AMD EPYC).", "melt and quench of the film with PET-MAD, 16 runs (144 atoms): 1,059 to 2,500 s each on 4 vCPUs (AMD EPYC, Intel Xeon).", "relaxation of the sheet on the film with PET-MAD and D3, 16 runs (180 atoms): 201 to 595 s each on 4 vCPUs (AMD EPYC, Intel Xeon).", "r²SCAN+rVV10 relaxation of the stack in our DFT code, 16 runs (180 atoms): 109 to 325 s each on 16 vCPUs (AMD EPYC, Intel Xeon)."]}